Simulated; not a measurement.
{"formula": "MgIn2N2", "space_group": "R-3m", "property": "orbital make-up of the electronic states", "method": {"name": "r²SCAN, with Löwdin's projections of the states", "program": "our DFT code", "known_error": "In our tests on 61 crystals, our DFT code and VASP agreed within 0.05 eV on a centre and 1 point on a share nine times in ten, but another choice of orbitals often changes a share by 10 to 60% of itself, and typically moves a centre by 0.1 eV, or by 0.3 for an early metal's d and 0.7 for a metal's p."}, "notes": ["Our DFT code projects the states on free atoms' orbitals, made orthogonal by Löwdin's method, and our own script averages over energy, so counts and shares are approximate.", "A shell's centre is the mean energy of the middle 80% of its filled states, over all its element's atoms, and its marks are the means around their 10% and 90% points. Its count includes its share of the bonds, so a formally empty shell has one too.", "What a shell has below the lowest energy that is counted, as in the 2s bands of N, O and F, is left out, so its count can be short.", "Energies are from the valence-band top, and states are counted down to −12 eV, or −17 for In 5s. A shell may have gaps between its marks, so its centre is a mean and needn't be a level. Weight in a distant band can pull a mark far out, and the centre too.", "The shares of the highest filled and the lowest empty state are means over any states that are degenerate with them. Those within 0.3 eV can differ, since a flatter band nearby can outweigh that state.", "These states are calculated without spin–orbit coupling, which would split In 5p."], "caution": "Some of these results are doubtful; see the notes after them.", "values": {"filled_shells": {"In 5s": {"electrons_per_atom": 0.9, "centre_eV": -5.29, "lower_mark_eV": -12.4, "upper_mark_eV": -1.4}, "In 5p": {"electrons_per_atom": 1.2, "centre_eV": -2.95, "lower_mark_eV": -6.0, "upper_mark_eV": -0.8}, "N 2p": {"electrons_per_atom": 4.4, "centre_eV": -2.47, "lower_mark_eV": -5.3, "upper_mark_eV": -0.7}}, "shares_within_0.3_eV_of_the_valence_band_top_percent": {"N 2p": 79, "In 5p": 13, "In 5s": 4, "the rest": 5}, "shares_within_0.3_eV_of_the_conduction_band_bottom_percent": {"In 5s": 35, "N 2p": 23, "In 5p": 3, "the rest": 40}, "shares_of_the_highest_filled_state_percent": {"N 2p": 82, "In 5p": 11, "In 5s": 2, "the rest": 4}, "shares_of_the_lowest_empty_state_percent": {"In 5s": 40, "N 2p": 11, "In 5p": 1, "the rest": 48}}, "structure": {"cell": {"a": 3.305, "c": 23.084}, "sites": [["Mg", "3a", 0, 0, 0], ["In", "6c", 0, 0, 0.4391], ["N", "6c", 0, 0, 0.2769]], "relaxed_in": "r²SCAN", "starting_structure": "a calculated one from the Alexandria database"}, "ground_state": {"method": "r²SCAN", "program": "our DFT code", "energy_above_hull_meV_per_atom": 12, "magnetic_order": "none"}, "notes_on_the_results": {"notes": ["The rest of the states lies in shells that aren't named, such as most elements' outer s, or in no orbital, as between the atoms. At the conduction-band bottom it is so large that the named shells are a poor description. Most metals' empty p shells aren't projected on, so their neighbours' counts and shares take in part of that weight.", "The remaining notes are on the crystal's structure and ground state.", "At its size, the gap in r²SCAN is typically 20 to 40% too narrow, by our tests, and can be under half the real one."]}, "run_times": {"this_property": ["Our DFT code, r²SCAN single point with density of states (5 atoms, 9×9×9 k-mesh, 20×20×20 k-mesh for the density of states): 10 s on 16 vCPUs (AMD EPYC)."]}}